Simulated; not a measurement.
{"formula": "Ba2ZnAlF9", "space_group": "Pnma", "property": "orbital make-up of the electronic states", "method": {"name": "r²SCAN, with Löwdin's projections of the states", "program": "our DFT code", "known_error": "In our tests on 61 crystals, our DFT code and VASP agreed within 0.05 eV on a centre and 1 point on a share nine times in ten, but another choice of orbitals often changes a share by 10 to 60% of itself, and typically moves a centre by 0.1 eV, or by 0.3 for an early metal's d and 0.7 for a metal's p."}, "notes": ["Our DFT code projects the states on free atoms' orbitals, made orthogonal by Löwdin's method, and our own script averages over energy, so counts and shares are approximate.", "A shell's centre is the mean energy of the middle 80% of its filled states, over all its element's atoms, and its marks are the means around their 10% and 90% points. Its count includes its share of the bonds, so a formally empty shell has one too.", "What a shell has below the lowest energy that is counted, as in the 2s bands of N, O and F, is left out, so its count can be short.", "In our tests against measurement (in arXiv:1505.05245 and arXiv:2007.11150), r²SCAN put the d states of Zn and Cd 1.6 to 3.2 eV too high.", "Energies are from the valence-band top, and states are counted down to −12 eV, or −17 for Ba 5p and Zn 3d. A shell may have gaps between its marks, so its centre is a mean and needn't be a level. Weight in a distant band can pull a mark far out, and the centre too.", "The shares of the highest filled and the lowest empty state are means over any states that are degenerate with them. Those within 0.3 eV can differ, since a flatter band nearby can outweigh that state.", "The empty d shell of Ba is projected on for the shares, and not for the counts.", "The d shell of Ba is wide enough to take in part of the neighbours' states, so its weight in the filled states can be too high.", "These states are calculated without spin–orbit coupling, which would split Ba 5p.", "The remaining notes are on the crystal's structure and ground state.", "The gap of a halide in r²SCAN is typically 25 to 35% too narrow, by our tests."], "caution": "Some of these results are doubtful; see the notes after them.", "values": {"filled_shells": {"Ba 5p": {"electrons_per_atom": 5.9, "centre_eV": -9.12, "lower_mark_eV": -9.2, "upper_mark_eV": -8.0}, "Zn 3d": {"electrons_per_atom": 10.0, "centre_eV": -2.61, "lower_mark_eV": -4.1, "upper_mark_eV": -0.3}, "Al 3p": {"electrons_per_atom": 0.5, "centre_eV": -3.82, "lower_mark_eV": -6.5, "upper_mark_eV": -2.3}, "F 2p": {"electrons_per_atom": 5.8, "centre_eV": -2.25, "lower_mark_eV": -4.3, "upper_mark_eV": -0.8}}, "shares_within_0.3_eV_of_the_valence_band_top_percent": {"F 2p": 63, "Zn 3d": 35, "Ba 5d": 1, "the rest": 1}, "shares_within_0.3_eV_of_the_conduction_band_bottom_percent": {"F 2p": 6, "Ba 5d": 2, "Al 3p": 1, "the rest": 91}, "shares_of_the_highest_filled_state_percent": {"F 2p": 64, "Zn 3d": 35, "the rest": 1}, "shares_of_the_lowest_empty_state_percent": {"F 2p": 4, "Ba 5d": 1, "Al 3p": 1, "the rest": 94}}, "structure": {"cell": {"a": 17.698, "b": 5.543, "c": 7.365}, "sites": [["Ba", "4c", 0.0347, 0.25, 0.2133], ["Ba", "4c", 0.2834, 0.25, 0.437], ["Zn", "4c", 0.0907, 0.25, 0.7336], ["Al", "4c", 0.3751, 0.25, 0.9146], ["F", "4c", 0.1988, 0.25, 0.7265], ["F", "4c", 0.297, 0.25, 0.0645], ["F", "4c", 0.4626, 0.25, 0.7717], ["F", "8d", 0.0759, 0.5173, 0.5472], ["F", "8d", 0.0819, 0.5002, 0.9231], ["F", "8d", 0.1628, 0.5154, 0.2744]], "relaxed_in": "r²SCAN", "starting_structure": "a calculated one from the Materials Project"}, "ground_state": {"method": "r²SCAN", "program": "our DFT code", "energy_above_hull_meV_per_atom": 5, "magnetic_order": "none"}, "notes_on_the_results": {"notes": ["The highest energy at which Ba 5p holds most of the states is −8.88 eV, and the next band begins 3.00 eV above that.", "The rest of the states lies in shells that aren't named, such as most elements' outer s, or in no orbital, as between the atoms. At the conduction-band bottom it is so large that the named shells are a poor description. Most metals' empty p shells aren't projected on, so their neighbours' counts and shares take in part of that weight."]}, "run_times": {"this_property": ["Our DFT code, r²SCAN single point with density of states, 2 runs (52 atoms, 60 k-points, 320-point k-mesh for the density of states): 2.8 to 3.2 min each on 16 vCPUs (AMD EPYC).", "Of these, the runs added for the analysis of the shells (methods run: r²SCAN) used 45 vCPU-minutes.", "Of these, the runs added for the analysis of the band edges (methods run: r²SCAN) used 51 vCPU-minutes.", "A calculation may also rest on runs that weren't added for it."]}}